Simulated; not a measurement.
{"formula": "Li2LaNpO2Se2", "space_group": "P4mm", "property": "orbital make-up of the electronic states", "method": {"name": "r²SCAN, with Löwdin's projections of the states", "program": "our DFT code", "known_error": "In our tests on 61 crystals, our DFT code and VASP agreed within 0.05 eV on a centre and 1 point on a share nine times in ten, but another choice of orbitals often changes a share by 10 to 60% of itself, and typically moves a centre by 0.1 eV, or by 0.3 for an early metal's d and 0.7 for a metal's p."}, "notes": ["Our DFT code projects the states on free atoms' orbitals, made orthogonal by Löwdin's method, and our own script averages over energy, so counts and shares are approximate.", "A shell's centre is the mean energy of the middle 80% of its filled states, over all its element's atoms, and its marks are the means around their 10% and 90% points. Its count includes its share of the bonds, so a formally empty shell has one too.", "What a shell has below the lowest energy that is counted, as in the 2s bands of N, O and F, is left out, so its count can be short.", "Energies are from the valence-band top, and states are counted down to −12 eV. A shell may have gaps between its marks, so its centre is a mean and needn't be a level. Weight in a distant band can pull a mark far out, and the centre too.", "In reality the 5f states of Np are much changed by spin–orbit coupling and by correlation, which are left out, so their figures are only a rough guide.", "The shares of the highest filled and the lowest empty state are means over any states that are degenerate with them. Those within 0.3 eV can differ, since a flatter band nearby can outweigh that state.", "The rest of the states lies in shells that aren't named, such as most elements' outer s, or in no orbital, as between the atoms. At the lowest empty state it is so large that the named shells are a poor description. Most metals' empty p shells aren't projected on, so their neighbours' counts and shares take in part of that weight.", "The d shells of La and Np are wide enough to take in part of the neighbours' states, so their weight in the filled states can be too high.", "The f shell of La is empty in the free atom, so its count is mixed in from other states, and its weight in the filled states depends much on the projection.", "r²SCAN puts the empty f levels of La too low, so their share of the lowest empty states can be too high.", "These states are calculated without spin–orbit coupling, which would split Se 4p.", "The remaining notes are on the crystal's structure and ground state.", "A partly filled 5f shell has several states in r²SCAN, and a calculation can end in one that is up to 0.1 eV per atom above the lowest, with another gap and another ranking of the magnetic orders.", "The ground state's moments on neptunium are the spins alone, without the orbital moments that spin–orbit coupling brings. The real moments on neptunium, and their order, may be quite different, or they may vanish.", "r²SCAN puts the filled 5f levels of neptunium too high and the empty ones too low, so the real gap may be much wider than r²SCAN's.", "r²SCAN can choose the wrong magnetic order, or give one to a crystal that really has none."], "caution": "The crystal's structure or ground state is in some doubt; see the notes after the results.", "structure": {"cell": {"a": 4.042, "c": 9.056}, "sites": [["Li", "2c", 0.5, 0, 0], ["La", "1a", 0, 0, 0.3691], ["Np", "1b", 0.5, 0.5, 0.6399], ["O", "2c", 0.5, 0, 0.5078], ["Se", "1a", 0, 0, 0.8309], ["Se", "1b", 0.5, 0.5, 0.1743]], "relaxed_in": "r²SCAN", "starting_structure": "a calculated one from the Open Quantum Materials Database"}, "values": {"filled_shells": {"La 5d": {"electrons_per_atom": 1.2, "centre_eV": -4.58, "lower_mark_eV": -5.4, "upper_mark_eV": -3.0}, "La 4f": {"electrons_per_atom": 0.2, "centre_eV": -3.73, "lower_mark_eV": -5.1, "upper_mark_eV": -1.7}, "Np 6d": {"electrons_per_atom": 1.3, "centre_eV": -4.44, "lower_mark_eV": -5.4, "upper_mark_eV": -1.7}, "Np 5f": {"electrons_per_atom": 4.1, "centre_eV": -0.21, "lower_mark_eV": -2.4, "upper_mark_eV": 0.0}, "O 2p": {"electrons_per_atom": 4.7, "centre_eV": -4.52, "lower_mark_eV": -5.4, "upper_mark_eV": -3.3}, "Se 4p": {"electrons_per_atom": 5.0, "centre_eV": -3.14, "lower_mark_eV": -4.4, "upper_mark_eV": -2.3}}, "shares_within_0.3_eV_of_the_valence_band_top_percent": {"Np 5f": 91, "O 2p": 3, "Np 6d": 3, "Se 4p": 2, "the rest": 1}, "shares_within_0.3_eV_of_the_conduction_band_bottom_percent": {"Np 6d": 28, "La 5d": 14, "Np 5f": 11, "O 2p": 4, "La 4f": 3, "Se 4p": 1, "the rest": 39}, "shares_of_the_highest_filled_state_percent": {"Np 5f": 86, "Np 6d": 6, "O 2p": 4, "Se 4p": 4, "the rest": 1}, "shares_of_the_lowest_empty_state_percent": {"Np 6d": 23, "La 5d": 15, "O 2p": 5, "La 4f": 2, "Np 5f": 1, "the rest": 55}}, "ground_state": {"method": "r²SCAN", "program": "our DFT code", "energy_above_hull_meV_per_atom": null, "magnetic_order": "antiferromagnetic"}, "notes_on_the_results": {"notes": ["The remaining notes are on the crystal's structure and ground state.", "An order of the f orbitals shifts atoms by up to 0.02 Å, which is averaged out in the structure that is given.", "The gap can differ in other magnetic orders that lie close in energy.", "The f electrons can settle in several states here, and a plain start needn't reach the lowest. So after a first relaxation and search of the magnetic orders, our DFT code searched for it, on coarse settings and with no symmetry imposed. The r²SCAN structure and order were then found again, starting from that search's orbitals, which have less symmetry than the structure that is given, as the final ones may. A lower state may still exist, as in a larger cell. The crystal isn't compared with competing phases, since their orbitals weren't searched in that way. The ground state wasn't run with spin–orbit coupling."]}, "run_times": {"this_property": ["Our DFT code, r²SCAN single point with density of states (16 atoms, 75 k-points, 600-point k-mesh for the density of states, spin-polarised): 7.0 min on 4 vCPUs (Intel Xeon)."]}}